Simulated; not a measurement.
{"formula": "C7H7Cl5Ru", "space_group": "P-1", "property": "orbital make-up of the electronic states", "method": {"name": "r²SCAN+rVV10, with Löwdin's projections of the states", "program": "our DFT code", "known_error": "In our tests on 61 crystals, our DFT code and VASP agreed within 0.05 eV on a centre and 1 point on a share nine times in ten, but another choice of orbitals often changes a share by 10 to 60% of itself, and typically moves a centre by 0.1 eV, or by 0.3 for an early metal's d and 0.7 for a metal's p."}, "notes": ["Our DFT code projects the states on free atoms' orbitals, made orthogonal by Löwdin's method, and our own script averages over energy, so counts and shares are approximate.", "A shell's centre is the mean energy of the middle 80% of its filled states, over all its element's atoms, and its marks are the means around their 10% and 90% points. Its count includes its share of the bonds, so a formally empty shell has one too.", "Energies are from the valence-band top, and states are counted down to −12 eV, or −17 for C 2p and Cl 3p. A shell may have gaps between its marks, so its centre is a mean and needn't be a level. Weight in a distant band can pull a mark far out, and the centre too.", "The shares of the highest filled and the lowest empty state are means over any states that are degenerate with them. Those within 0.3 eV can differ, since a flatter band nearby can outweigh that state.", "The rest of the states lies in shells that aren't named, such as most elements' outer s, or in no orbital, as between the atoms. Most metals' empty p shells aren't projected on, so their neighbours' counts and shares take in part of that weight.", "The remaining notes are on the crystal's structure and ground state.", "In a crystal of molecules, the gap in r²SCAN+rVV10 was typically 35 to 45% narrower than by G₀W₀ in our tests."], "structure": {"cell": {"a": 7.935, "b": 8.098, "c": 9.611, "alpha": 68.92, "beta": 69.46, "gamma": 86.28}, "sites": [["Ru", "2i", 0.1103, 0.4467, 0.3168], ["C", "2i", 0.199, 0.3621, 0.1154], ["C", "2i", 0.219, 0.2235, 0.2479], ["C", "2i", 0.2762, 0.5359, 0.0678], ["C", "2i", 0.2776, 0.0811, 0.775], ["C", "2i", 0.3176, 0.2601, 0.3333], ["C", "2i", 0.3717, 0.5695, 0.1559], ["C", "2i", 0.3964, 0.4313, 0.2875], ["H", "2i", 0.1134, 0.3401, 0.0564], ["H", "2i", 0.1505, 0.0939, 0.2905], ["H", "2i", 0.1872, 0.1856, 0.7498], ["H", "2i", 0.2511, 0.6431, 0.9723], ["H", "2i", 0.3209, 0.1574, 0.4416], ["H", "2i", 0.4162, 0.7047, 0.129], ["H", "2i", 0.4611, 0.4596, 0.3593], ["Cl", "2i", 0.0562, 0.707, 0.398], ["Cl", "2i", 0.1784, 0.5123, 0.7129], ["Cl", "2i", 0.226, 0.9017, 0.7286], ["Cl", "2i", 0.2456, 0.0099, 0.9811], ["Cl", "2i", 0.4985, 0.8293, 0.3435]], "relaxed_in": "r²SCAN+rVV10", "starting_structure": "a measured one from the Crystallography Open Database"}, "values": {"filled_shells": {"Ru 4d": {"electrons_per_atom": 6.6, "centre_eV": -1.74, "lower_mark_eV": -4.9, "upper_mark_eV": -0.2}, "C 2p": {"electrons_per_atom": 3.0, "centre_eV": null, "lower_mark_eV": null, "upper_mark_eV": -2.8}, "H 1s": {"electrons_per_atom": 0.7, "centre_eV": -6.79, "lower_mark_eV": -10.9, "upper_mark_eV": -3.7}, "Cl 3p": {"electrons_per_atom": 5.2, "centre_eV": -3.14, "lower_mark_eV": -6.4, "upper_mark_eV": -1.2}}, "shares_within_0.3_eV_of_the_valence_band_top_percent": {"Ru 4d": 53, "Cl 3p": 32, "C 2p": 13, "H 1s": 1, "the rest": 2}, "shares_within_0.3_eV_of_the_conduction_band_bottom_percent": {"Ru 4d": 56, "C 2p": 25, "Cl 3p": 12, "H 1s": 1, "the rest": 7}, "shares_of_the_highest_filled_state_percent": {"Ru 4d": 57, "Cl 3p": 32, "C 2p": 9, "H 1s": 1, "the rest": 2}, "shares_of_the_lowest_empty_state_percent": {"Ru 4d": 55, "C 2p": 26, "Cl 3p": 11, "H 1s": 1, "the rest": 7}}, "ground_state": {"method": "r²SCAN+rVV10", "program": "our DFT code", "energy_above_hull_meV_per_atom": 158, "magnetic_order": "none"}, "notes_on_the_results": {"notes": ["Part of C 2p lies far down, among the s bands, which pull its lower mark down to −12.6 eV, and can pull its centre too, which comes out at −6.37 eV, so neither is given as a value."]}, "run_times": {"this_property": ["Our DFT code, r²SCAN+rVV10 single point with density of states (40 atoms, 48 k-points, 448-point k-mesh for the density of states): 2.0 min on 16 vCPUs (Intel Xeon)."]}}